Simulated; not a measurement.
{"formula": "Ba2(Se2O5)(SeO3)", "space_group": "P-1", "property": "refractive index and optical absorption", "method": {"name": "r²SCAN by independent particles, moved to HSE06's gap, without excitons, local fields, phonons or spin–orbit coupling", "program": "dft", "known_error": "In our tests on 54 crystals with direct gaps over 1.2 eV, it missed the refractive index measured below the gap by 3% on average, while Abbe numbers were about a quarter too high, and absorption near the edge was often only half the measured."}, "notes": ["Local fields, which are strong in a molecule or a molecular ion, would lower the index most along its bonds, and can halve the birefringence.", "The remaining notes are on the crystal's structure and ground state.", "The gap in r²SCAN is typically 20 to 30% too narrow, by our tests."], "caution": "The crystal's structure or ground state is in some doubt; see the notes after the results.", "structure": {"cell": {"a": 5.929, "b": 9.004, "c": 9.811, "alpha": 94.48, "beta": 95.78, "gamma": 105.14}, "sites": [["Ba", "2i", 0.1732, 0.3079, 0.0262], ["Ba", "2i", 0.2625, 0.543, 0.6465], ["Se", "2i", 0.1415, 0.1563, 0.3981], ["Se", "2i", 0.3395, 0.945, 0.836], ["Se", "2i", 0.3536, 0.6794, 0.2446], ["O", "2i", -0.1061, 0.0204, 0.2919], ["O", "2i", 0.0192, 0.2875, 0.4653], ["O", "2i", 0.0724, 0.5791, 0.1798], ["O", "2i", 0.2368, 0.7575, 0.855], ["O", "2i", 0.2681, 0.0347, 0.9728], ["O", "2i", 0.3027, 0.2431, 0.2818], ["O", "2i", 0.4001, 0.6173, 0.4001], ["O", "2i", 0.509, 0.5823, 0.1491]], "relaxed_in": "r²SCAN", "starting_structure": "a guess, made by putting other elements into another crystal's structure, and relaxing or resizing it with learned potentials"}, "values": {"refractive_index_at_long_wavelengths": 1.76, "electronic_permittivity": 3.11, "refractive_index_at_589_nm": 1.8, "refractive_index_at_589_nm_by_polarisation": {"at 26° from b": 1.74, "at 21° from a": 1.78, "at 38° from c": 1.86}, "birefringence_at_long_wavelengths": 0.101, "birefringence_at_589_nm": 0.116, "abbe_number": 34, "onset_of_direct_absorption_at_1_per_μm_eV": 4.79, "onset_above_band_gap_eV": 0.07, "onset_of_direct_absorption_at_10_per_μm_eV": 5.11, "direct_absorption_at_589_nm_per_μm": 0, "efficiency_of_an_ideal_solar_cell_0.5_μm_thick_by_direct_absorption_percent": 0.0}, "ground_state": {"method": "r²SCAN", "program": "dft", "energy_above_hull_meV_per_atom": 31, "magnetic_order": "none"}, "notes_on_the_results": {"notes": ["Every transition is moved up by 0.95 eV, which makes the least direct gap 4.79 eV, as in HSE06. The band gap in HSE06 is 4.72 eV, and without phonons nothing is absorbed between the two.", "The transition across r²SCAN's least direct gap, at Γ, is forbidden or nearly so: its Kane energy 2|p|²/m is under 0.01 eV. The first transition at that point whose mean Kane energy is 1 eV or more lies 0.36 eV higher.", "Some polarisation reaches 1 per μm at 4.79 eV, and at 5.37 eV all of them do, a spread of 0.58 eV. The first polarisation lies at 36° from c and the last at 36° from b, 67° apart.", "Up to 12 eV, the mean ε₂, smoothed by 0.1 eV, has peaks of 1.7 at 5.2 eV, 2.8 at 7.1 eV, 2.9 at 8.8 eV and 4.3 at 11.2 eV.", "The onsets share the error of HSE06's gap. In our tests on crystals other than halides to which it gave 4 to 6 eV, HSE06 missed 14 measured band gaps by 0.4 eV on average, nearly always too narrow, and 28 edges of absorption by as much, either way.", "The remaining notes are on the crystal's structure and ground state.", "The crystal's relaxation moved far from the starting structure."]}, "run_times": {"this_property": ["HSE06 single point with band energies (26 atoms, 12 k-points, bands at 6 k-points): 32 s on 16 vCPUs (AMD EPYC).", "r²SCAN single point with independent-particle optics (26 atoms, 36 k-points, 18-point k-mesh for the optics, 233 bands, k·p interpolation between the k-points): 33 s on 16 vCPUs (AMD EPYC).", "r²SCAN single point with independent-particle optics (26 atoms, 36 k-points, 1 k-point for the optics, 72 empty bands): 28 s on 16 vCPUs (AMD EPYC).", "Together these used 25 vCPU-minutes."]}}